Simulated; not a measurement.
{"formula": "Ni5Te", "space_group": "C2/m", "property": "magnetic ground state among collinear orders", "method": {"name": "r²SCAN", "program": "dft", "known_error": "On metals of V to Ni other than oxides and halides in our tests, it told rightly whether a magnet has a net moment or is an antiferromagnet in 82 of 96, made strong magnets' net moments 14% too large on average, and gave moments to 13 of 22 that have no magnetic order. Its competing phases and elements may have used any of our builds. Put on one zero, their energies agreed within 0.13 meV per atom in nine of ten, but about one magnetic run in fifty ended in another state."}, "notes": ["The moments are spins alone, and a site's is that within a sphere whose radius is about 0.4 of its atom's shortest bond.", "A label such as Ni1 counts that element's sites, in the structure's order.", "The values with spin–orbit coupling rest on a further run, with no atom moved and the spins started along c. All the others leave it out.", "Plain r²SCAN's moments in the antiferromagnetic metals that we tested were about right where the measured ones are large, but 1 to 2 μB too high where those are about 2 μB or less. Plain r²SCAN also gives moments, small or large, to many metals that have no magnetic order."], "structure": {"cell": {"a": 8.004, "b": 3.659, "c": 5.151, "beta": 108.48}, "sites": [["Ni", "2a", 0, 0, 0], ["Ni", "4i", 0.3287, 0, 0.1538], ["Ni", "4i", 0.3338, 0, 0.6802], ["Te", "2c", 0, 0, 0.5]], "relaxed_in": "r²SCAN", "starting_structure": "a calculated one from the Alexandria database"}, "values": {"magnetic_order": "antiferromagnetic", "kind_of_order_is_decided_in_this_method": false, "net_moment_μB_per_formula_unit": 0.0, "site_moments_μB": {"Ni1": [0.16, -0.16], "Ni2": [0.22, -0.22], "Ni3": [0.08, -0.08]}, "with_spin_orbit": {"sizes_of_spin_moments_μB": {"Ni": {"from": 0.07, "to": 0.22}}}, "without_it_on_the_same_k_points": {"sizes_of_spin_moments_μB": {"Ni": {"from": 0.07, "to": 0.24}}}}, "ground_state": {"method": "r²SCAN", "program": "dft", "energy_above_hull_meV_per_atom": 156}, "notes_on_the_results": {"notes": ["The magnetic order is undecided, since the lowest states are too close to rank with confidence. One of them has a net moment of 0.7 μB per formula unit, and the values are for another. Spins are opposed in half of the Ni2–Ni2 pairs at 2.49 Å and in none of the Ni1–Ni2 pairs at 2.50 Å. The spins form (110) layers 1.1 Å apart, three up and three down. The pairs that Te bridges at over 140° are Ni–Te–Ni at 5.15 Å (180°) and 5.24 Å (180°), all parallel. DFT often gives a metal weak moments that the real one lacks, so this one's may not be real.", "This is the lowest state found from 14 collinear starts. With the two compared states relaxed and with the full k-points, this state lies 0.4 meV per magnetic atom below parallel spins. The atoms that count as magnetic here are 3/5 of the Ni."]}}